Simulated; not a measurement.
{"formula": "AlF3", "space_group": "Pm-3m", "property": "pair of antisites", "of": {"defect": "Al and F on each other's sites", "charge": 0}, "method": {"name": "r²SCAN supercell, relaxed in a fixed cell", "program": "dft", "known_error": "It wasn't checked against measurement; in seven tests a larger cell changed it by up to 0.34 eV, and may change it by more where the two atoms aren't neighbours or leave their sites."}, "notes": ["DFT relaxed at least one pair, and any others may have been relaxed only by a learned potential (PET-OMat).", "Only the neutral defect was calculated, though in a crystal with a gap a charged one may cost less.", "The remaining notes are on the crystal's structure and ground state.", "A real form can lie above another if it is made at high pressure or temperature. DFT can also misrank two forms, as r²SCAN puts rutile above anatase, and hcp Co above bcc.", "The gap of a halide in r²SCAN is typically 25 to 35% too narrow, by our tests."], "caution": "Some of these results are doubtful; see the notes after them.", "structure": {"cell": {"a": 3.596}, "sites": [["Al", "1a", 0, 0, 0], ["F", "3d", 0.5, 0, 0]], "relaxed_in": "r²SCAN", "starting_structure": "a calculated one from the Materials Project"}, "values": {"energy_to_exchange_two_nearby_atoms_eV": null}, "ground_state": {"method": "r²SCAN", "program": "dft", "energy_above_hull_meV_per_atom": 10, "magnetic_order": "none"}, "notes_on_the_results": {"notes": ["Its energy isn't settled. No pair that was calculated stays exchanged: on relaxing, an atom goes back to its own site.", "The remaining notes are on the crystal's structure and ground state.", "The crystal's relaxation began in space group P321 with 12 atoms in the primitive cell, and ended within 0.03 Å of the higher symmetry of space group Pm-3m.", "The crystal lies 10 meV per atom above another structure of this formula, a measured one (COD 1000467) in space group R-3c."]}, "run_times": {"this_property": ["The learned potential PET-OMat, relaxations of a supercell with an antisite pair, 2 runs (64 atoms, 1 defect position): 43 to 66 s each on 16 vCPUs.", "r²SCAN relaxation in a fixed cell, 2 runs (64 atoms, 2×2×2 k-mesh): 28 s (13 steps) and 61 s (26 steps) on 16 vCPUs (AMD EPYC).", "r²SCAN single point, 4 runs: from 4 s (4 atoms, 432 k-points) to 39 s (64 atoms, 2×2×2 k-mesh, spin-polarised) on 4 vCPUs (AMD EPYC), summing to 83 s.", "r²SCAN single point, 2 runs (64 atoms, 2×2×2 k-mesh, spin-polarised): 22 to 35 s each on 16 vCPUs (AMD EPYC).", "Together these used 74 vCPU-minutes.", "Its runs, timed or not, include those on the perfect crystal."]}}